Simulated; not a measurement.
{"property": "XPS core-level shifts at a defect", "host": "zinc-blende InP", "formula": "InP", "space_group": "F-43m", "defect": "P on a site of In next to P on a site of In", "symbol": "P_In–P_In(+2)", "charge": 2, "series": ["Core-level shifts of the host's atoms around native defects in zinc-blende InP"], "method": "Every value is calculated by DFT, and not measured, in the plane-wave PAW program VASP 6.6.1. The cell has 216 sites, on a lattice from r²SCAN in our DFT code, with one mean-value k-point, a cutoff of 320 eV and the PAW files In and P_GW. The In that gets a hole has In_d instead, whose d shell is in the valence, both with the hole and without, but not in the relaxation or the table of atoms. The start is the lowest state of this charge in an earlier search of many sites, shapes and spins, in r²SCAN and HSE06. Its relaxation is in the meta-GGA r²SCAN, as a closed shell. That state's bonds, charges and core levels are used to choose at most three atoms, within 5.5 Å of the defect. On that structure, r²SCAN, the screened hybrid HSE06 and the GGA PBEsol give each one's binding energy as the difference of two total energies (ΔSCF), without and with a whole core hole. Its electron leaves the cell, the valence electrons relax, and the atoms and the other core electrons are held. The hole has no spin, and there is no spin–orbit coupling. Such an energy holds a constant of the PAW file, so only its shift is given, from a reference in the same supercell. Our own code aligns each cell with the perfect one by its far atoms' core levels, and takes out the potential of a charged defect's images, as Kumagai and Oba's point charges (Phys. Rev. B 89, 195205) in the crystal's calculated static permittivity. Bader charges are from critic2, with the smooth valence density summed in the whole density's basins, so they can differ from all-electron ones. The warm-ups start from neutral atoms' density, which in a charged cell draws a harmless warning from VASP's mixer (BRMIX).", "definitions": "A positive shift is to a higher binding energy. It's that between two peaks of one sample, with one Fermi level, in the limit of few defects. A defect that moves the Fermi level also moves all the peaks together, which isn't counted. A charged defect's own potential is counted, with no screening by free carriers or by a nearby defect of the other sign. The initial-state part is from the Kohn–Sham core level in the ground state, and the screening part is the rest, which is negative where the electrons screen the hole better than at the reference. The final state is the one that an SCF with a closed shell reached, and there are no satellites, widths or intensities. Few atoms lie beside a dilute defect, so a shift doesn't show that its peak could be seen. A small v is a vacancy.", "lab_check": "This method missed its lab check, whose mark was a mean miss of 25%. On 36 shifts of a host's atom with one or two known bonds changed, r²SCAN's mean miss was 0.63 eV, or 56% of the measured shifts' mean size (59% in HSE06 and 52% in PBEsol). Of the 34 that were measured at 0.3 eV or more, it gave 33 the right sign and 1 almost no shift, but it gave the smaller shift of Si–H in silicon the wrong sign. All are lines of O, C, Si, Ge or As, so no metal's line was checked, and none was measured at a lone defect in a bulk crystal. They are of the same bond at a surface, at an interface or in a film, where its strain, screening and charge differ. Our shift was too large in 13 of the 14 where our defect was charged (mostly O–H), and too small in 15 of the 22 where it was neutral. On 6 shifts between two forms of a guest, mostly in heavily doped or implanted samples, r²SCAN's mean miss was 2.55 eV (89%), with every sign right. Most of that miss is from two shifts in SiO₂ between forms of opposite charge, which it made about 2.5 times too large.", "known_error": "In our tests in r²SCAN, a cell about twice as large moved 35 shifts at 16 charged defects by a mean 0.02 eV (1.5% of their mean size) and at most 0.08, and 12 shifts at 6 neutral ones by a mean 0.04 eV (6%) and at most 0.15, at a deep defect in silicon. A cutoff of 600 eV with harder PAW files for the light elements moved 20 shifts by a mean 0.01 eV (0.7%). Like atoms' core levels in the perfect cells differ by up to 0.04 eV, and mostly by under 0.01, so a shift of under 0.1 eV means little. Searching 61 defects again, with three times the random moves, found a lower state at 7 of their 183 stable charges (4%).", "notes": ["With one k-point, atoms that should be alike beside a deep defect in silicon can differ in their places and shifts, and the most shifted of them is the one given. This host's narrow gap probably gives it the same error.", "In our tests on a few gas molecules, the frozen core of this PAW file for P made P 2p shifts about 8% larger than all-electron ΔSCF's in PySCF."], "lines": [{"line": "P 2p", "atom": "P2", "which": "part of the defect itself, on no site of P's own or sharing one", "neighbours_in_r²SCAN": "4 P at 2.22 to 2.67 Å", "Bader_charge_in_r²SCAN_e": 0.06, "against": "the line of P in the perfect crystal", "shift_eV": {"r²SCAN": 2.37, "HSE06": 2.35, "PBEsol": 2.14}, "agreement_between_methods": "The three methods agree on the sign. They span 0.23 eV, or 10% of their mean size.", "parts_in_r²SCAN_eV": {"initial_state": 2.21, "screening": 0.16}, "alignment_and_images_included_in_r²SCAN_eV": 0.31, "reference_sites_in_r²SCAN": [{"neighbours": "4 In at 2.56 Å", "Bader_charge_e": -0.82}]}, {"line": "P 2p", "atom": "P1", "which": "of the P at and around the defect, the one with the largest initial-state shift, which is part of the defect itself, on no site of P's own or sharing one", "neighbours_in_r²SCAN": "4 P at 2.23 to 2.26 Å", "Bader_charge_in_r²SCAN_e": 0.04, "against": "the line of P in the perfect crystal", "shift_eV": {"r²SCAN": 3.08, "HSE06": 3.11, "PBEsol": 2.76}, "agreement_between_methods": "The three methods agree on the sign. They span 0.35 eV, or 12% of their mean size.", "parts_in_r²SCAN_eV": {"initial_state": 2.97, "screening": 0.11}, "alignment_and_images_included_in_r²SCAN_eV": 0.31, "reference_sites_in_r²SCAN": [{"neighbours": "4 In at 2.56 Å", "Bader_charge_e": -0.82}]}, {"line": "In 3d", "atom": "In17", "which": "of the In at and around the defect, the one with the largest initial-state shift, which is on or near a site of its own, 4.1 Å from the nearest part of the defect", "neighbours_in_r²SCAN": "4 P at 2.53 to 2.65 Å", "Bader_charge_in_r²SCAN_e": 0.83, "against": "the line of In in the perfect crystal", "shift_eV": {"r²SCAN": 0.71, "HSE06": 0.74, "PBEsol": 0.65}, "agreement_between_methods": "The three methods agree on the sign. They span 0.09 eV, or 13% of their mean size.", "parts_in_r²SCAN_eV": {"initial_state": 0.73, "screening": -0.02}, "alignment_and_images_included_in_r²SCAN_eV": 0.3, "reference_sites_in_r²SCAN": [{"neighbours": "4 P at 2.56 Å", "Bader_charge_e": 0.82}]}], "structure_in_r²SCAN": {"shape": "One P lies on a 4-fold site of In, with 4 P at 2.23 to 2.26 Å. One P lies on a 4-fold site of In, with 4 P at 2.22 to 2.67 Å. Those two atoms are 4.57 Å apart.", "largest_force_eV_per_Å": 0.03, "triplet_above_the_closed_shell_at_this_structure_and_k_point_eV": 1.41, "primitive_cell_Å": ["2.9534 -2.9534 0.0000", "-2.9534 0.0000 -2.9533", "2.9534 2.9534 0.0000"], "supercell_matrix": [[-3, -6, -3], [-3, 0, 3], [-3, 0, -3]], "nearest_image_Å": 17.7}, "run_times": ["r²SCAN relaxation in VASP, with core levels and a triplet's single point (216 atoms): 1,661 s on 16 vCPUs (Intel Xeon).", "r²SCAN relaxation of the perfect cell in VASP, with core levels (216 atoms): 286 s on 16 vCPUs (Intel Xeon).", "r²SCAN single point in VASP, and its Bader charges in critic2, 2 runs (216 atoms): 446 to 449 s each on 16 vCPUs (AMD EPYC, Intel Xeon).", "r²SCAN single points without a core hole and with each, in VASP, from a semilocal warm-up, 4 runs (216 atoms): 763 to 1,050 s each on 16 vCPUs (AMD EPYC).", "HSE06 single point without a core hole, in VASP, from a semilocal warm-up, 4 runs (216 atoms): 1,510 to 2,700 s each on 16 vCPUs (AMD EPYC).", "HSE06 single point with a core hole, in VASP, from a semilocal warm-up, 5 runs (216 atoms): 1,986 to 2,738 s each on 16 vCPUs (AMD EPYC).", "PBEsol single points without a core hole and with each, in VASP, from a semilocal warm-up, 4 runs (216 atoms): 291 to 674 s each on 16 vCPUs (AMD EPYC, Intel Xeon).", "PBEsol single point without a core hole, in VASP, from a semilocal warm-up (216 atoms): 126 s on 16 vCPUs (Intel Xeon)."]}